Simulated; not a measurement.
{"formula": "MnPdTeO6", "space_group": "P-31c", "property": "electronic permittivity and Born charges", "method": {"name": "HSE06 perturbation theory, with the ions held, on the structure from r²SCAN+U (U = 1.7 eV on Mn), in its magnetic order and averaged over that order's domains", "program": "dft", "known_error": "In our tests of HSE06 on 15 magnetic insulators, beside four in which it gave no value or didn't finish, the electronic permittivity was typically 6% from the measured one, and no crystal's mean error was much over 10%, except in two compounds of Eu, whose values were 20 and 51% too high."}, "notes": ["The indices and the reflectance, at normal incidence, hold well below the gap and above the vibrations, and the polarisability is by Clausius and Mossotti's relation. A single permittivity is a mean over directions, and the single index and the reflectance follow from the mean electronic permittivity. The principal indices are listed lowest first, and the birefringence is their spread.", "Tensors have x along a and y in the plane of a and b, and a Born tensor is that of the atom at its site's listed position, with a row for each direction of the field.", "The structure's stability wasn't tested in HSE06.", "The values leave out spin–orbit coupling.", "The remaining notes are on the crystal's structure and ground state.", "In our tests on oxides of divalent Mn or Ni, the gap in r²SCAN with a U was mostly too narrow, by up to 1.8 eV.", "r²SCAN+U can choose the wrong magnetic order, or give one to a crystal that really has none."], "caution": "The crystal's structure or ground state is in some doubt; see the notes after the results.", "values": {"electronic_permittivity": 5.51, "refractive_index": 2.35, "principal_refractive_indices": [2.059, 2.478, 2.478], "birefringence": 0.42, "reflectance_below_the_gap": 0.162, "electronic_polarisability_Å3_per_formula_unit": 15.0, "electronic_permittivity_tensor": [[6.14, 0, 0], [0, 6.14, 0], [0, 0, 4.24]], "born_charges_e": [{"site": "Mn", "mean": 2.92, "tensor": [[2.74, 0.16, 0], [-0.16, 2.74, 0], [0, 0, 3.29]]}, {"site": "Pd", "mean": 2.94, "tensor": [[3.6, 0, 0], [0, 3.6, 0], [0, 0, 1.62]]}, {"site": "Te", "mean": 5.05, "tensor": [[6.32, 0, 0], [0, 6.32, 0], [0, 0, 2.51]]}, {"site": "O", "mean": -1.82, "tensor": [[-2.73, -0.65, 0.42], [-0.12, -1.49, -0.33], [0.49, -0.32, -1.24]]}]}, "structure": {"cell": {"a": 5.121, "c": 9.242}, "sites": [["Mn", "2b", 0, 0, 0], ["Pd", "2c", "1/3", "2/3", 0.25], ["Te", "2d", "2/3", "1/3", 0.25], ["O", "12i", 0.0089, 0.3587, 0.6347]], "relaxed_in": "r²SCAN+U (U = 1.7 eV on Mn)", "starting_structure": "a calculated one from the Alexandria database"}, "ground_state": {"method": "r²SCAN+U", "program": "dft", "energy_above_hull_meV_per_atom": 0, "magnetic_order": "antiferromagnetic"}, "notes_on_the_results": {"notes": ["The remaining notes are on the crystal's structure and ground state.", "A non-collinear magnetic order, of which none was calculated, is likely to be lower."]}, "run_times": {"this_property": ["HSE06 single point (72 atoms, 6 k-points, spin-polarised): 2.6 min on 16 vCPUs (AMD EPYC).", "HSE06 DFPT permittivity and Born charges with their ground state (72 atoms, 6 k-points, further k-points of its own for the field's response, spin-polarised): 69 min on 32 vCPUs (Intel Xeon).", "Together these used 38 vCPU-hours."]}}